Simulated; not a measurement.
{"formula": "Ca2La3Rh2", "space_group": "C2/m", "property": "Bader charges", "method": {"name": "r²SCAN, with Bader's analysis of the density", "program": "our DFT code", "known_error": "In our tests on over 100 crystals, our DFT code's and VASP's mean charges of an element differed by 0.01 e in the median, and by about 0.3 e at most, in perchlorates, where our DFT code's match a calculation with all the electrons."}, "notes": ["A Bader charge is not an oxidation state: in a salt it's usually smaller, and in an alloy it also counts how the atoms share the space.", "Our own script averages the atoms' charges, and gives any maximum of the density on a bond between two like atoms of a non-metal or metalloid to those atoms.", "Electrons between the atoms, as in an electride, count as an atom's unless the density has a maximum there."], "values": {"mean_charges_e": {"Ca": 1.16, "La": 0.67, "Rh": -2.16}, "mean_basin_volumes_Å3": {"Ca": 18.8, "La": 33.5, "Rh": 37.5}}, "structure": {"cell": {"a": 12.95, "b": 3.954, "c": 9.496, "beta": 118.68}, "sites": [["Ca", "4i", 0.3222, 0, 0.1944], ["La", "2a", 0, 0, 0], ["La", "4i", 0.1162, 0, 0.4285], ["Rh", "4i", 0.331, 0, 0.7429]], "relaxed_in": "r²SCAN", "starting_structure": "a calculated one from the Alexandria database"}, "ground_state": {"method": "r²SCAN", "program": "our DFT code", "energy_above_hull_meV_per_atom": 30, "magnetic_order": "none"}, "run_times": {"this_property": ["Our DFT code, r²SCAN single point with Bader charges (7 atoms, 432 k-points): 15 s on 16 vCPUs (AMD EPYC)."]}}